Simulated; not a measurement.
{"formula": "CuB2O4", "space_group": "I-42d", "property": "Raman spectrum", "method": {"name": "harmonic modes at Γ, from force constants by displacements in r²SCAN, and Born charges and Raman tensors by perturbation theory in PBEsol, with Placzek's formula for a powder's areas at 532 nm and 300 K, off resonance", "program": "The DFT code, with our own scripts for the modes, their symmetries and their areas", "known_error": "In our tests on 11 magnets with a gap, ten of them with a U, half of 62 measured Raman lines were met within 1.2%, and nine in ten within 3.8%."}, "notes": ["Strongest means of largest area. Widths aren't calculated, and a narrow line may stand taller.", "At third order the DFT code takes a magnet only in a GGA without a U, whose gap is usually far too narrow, and the response may then be several times too large. So the lines' areas, the permittivity and any longitudinal frequency are unsettled, and nothing that rests on them counts as a value.", "Only a few kinds of bond are examined in naming a mode's motion, so it may also stretch others.", "The magnetic order has less symmetry than the atoms, and the modes are averaged over its domains, so any splitting that it causes is left out.", "Polar modes are given at their transverse frequencies, with only the Raman area that is scattered within about 15 cm⁻¹ of those. Their longitudinal and oblique waves scatter at other frequencies, and are left out of the lines, the total and the shares.", "Scattering by magnons is left out.", "The remaining notes are on the crystal's structure and ground state.", "r²SCAN can choose the wrong magnetic order, or give one to a crystal that really has none."], "caution": "Some of these results are doubtful; see the notes after them.", "structure": {"cell": {"a": 11.483, "c": 5.626}, "sites": [["Cu", "4a", 0, 0, 0], ["Cu", "8d", 0.4182, 0.25, 0.125], ["B", "8d", 0.9995, 0.25, 0.125], ["B", "16e", 0.1477, 0.6851, 0.4473], ["O", "8d", 0.2528, 0.25, 0.125], ["O", "8d", 0.5837, 0.25, 0.125], ["O", "16e", 0.0697, 0.6588, 0.2448], ["O", "16e", 0.074, 0.1879, 0.2979]], "relaxed_in": "r²SCAN", "starting_structure": "a measured one from the Crystallography Open Database"}, "values": {"lines_allowed_by_symmetry": 75, "strongest_line_cm-1": null, "strongest_line_percent_of_area": null, "strongest_line_efficiency_1e-9_per_cm_per_sr": null, "total_efficiency_1e-9_per_cm_per_sr": null, "lines": [{"frequency_cm-1": 110, "symmetry": "B2", "area_percent_of_strongest": null, "kinetic_energy_and_motion": "Cu 73%, O 23%"}, {"frequency_cm-1": 144, "symmetry": "E", "area_percent_of_strongest": null, "kinetic_energy_and_motion": "Cu 88%"}, {"frequency_cm-1": 147, "symmetry": "B1", "area_percent_of_strongest": null, "kinetic_energy_and_motion": "Cu 99%"}, {"frequency_cm-1": 150, "symmetry": "B2", "area_percent_of_strongest": null, "kinetic_energy_and_motion": "Cu 92%"}, {"frequency_cm-1": 190, "symmetry": "E", "area_percent_of_strongest": null, "kinetic_energy_and_motion": "Cu 72%, O 21%"}, {"frequency_cm-1": 211, "symmetry": "B2", "area_percent_of_strongest": null, "kinetic_energy_and_motion": "O 58%, Cu 30%"}, {"frequency_cm-1": 211, "symmetry": "E", "area_percent_of_strongest": null, "kinetic_energy_and_motion": "Cu 77%, O 20%"}, {"frequency_cm-1": 219, "symmetry": "E", "area_percent_of_strongest": null, "kinetic_energy_and_motion": "Cu 86%"}, {"frequency_cm-1": 248, "symmetry": "A1", "area_percent_of_strongest": null, "kinetic_energy_and_motion": "Cu 83%"}, {"frequency_cm-1": 257, "symmetry": "B1", "area_percent_of_strongest": null, "kinetic_energy_and_motion": "Cu 79%, O 16%"}, {"frequency_cm-1": 259, "symmetry": "B2", "area_percent_of_strongest": null, "kinetic_energy_and_motion": "O 86%"}, {"frequency_cm-1": 262, "symmetry": "E", "area_percent_of_strongest": null, "kinetic_energy_and_motion": "O 69%, Cu 23%"}, {"frequency_cm-1": 279, "symmetry": "B2", "area_percent_of_strongest": null, "kinetic_energy_and_motion": "O 64%, Cu 32%"}, {"frequency_cm-1": 279, "symmetry": "E", "area_percent_of_strongest": null, "kinetic_energy_and_motion": "O 70%, Cu 16%"}, {"frequency_cm-1": 302, "symmetry": "E", "area_percent_of_strongest": null, "kinetic_energy_and_motion": "O 58%, Cu 35%"}, {"frequency_cm-1": 316, "symmetry": "B2", "area_percent_of_strongest": null, "kinetic_energy_and_motion": "O 69%, Cu 19%"}, {"frequency_cm-1": 332, "symmetry": "A1", "area_percent_of_strongest": null, "kinetic_energy_and_motion": "O 73%, B 23%"}, {"frequency_cm-1": 356, "symmetry": "B1", "area_percent_of_strongest": null, "kinetic_energy_and_motion": "O 85%"}, {"frequency_cm-1": 357, "symmetry": "E", "area_percent_of_strongest": null, "kinetic_energy_and_motion": "O 87%"}, {"frequency_cm-1": 383, "symmetry": "B1", "area_percent_of_strongest": null, "kinetic_energy_and_motion": "O 84%"}, {"frequency_cm-1": 388, "symmetry": "E", "area_percent_of_strongest": null, "kinetic_energy_and_motion": "O 78%, Cu 18%"}, {"frequency_cm-1": 398, "symmetry": "A1", "area_percent_of_strongest": null, "kinetic_energy_and_motion": "O 89%"}, {"frequency_cm-1": 421, "symmetry": "E", "area_percent_of_strongest": null, "kinetic_energy_and_motion": "O 82%"}, {"frequency_cm-1": 422, "symmetry": "B2", "area_percent_of_strongest": null, "kinetic_energy_and_motion": "O 91%"}, {"frequency_cm-1": 439, "symmetry": "E", "area_percent_of_strongest": null, "kinetic_energy_and_motion": "O 78%, B 17%"}, {"frequency_cm-1": 466, "symmetry": "A1", "area_percent_of_strongest": null, "kinetic_energy_and_motion": "O 92%"}, {"frequency_cm-1": 475, "symmetry": "E", "area_percent_of_strongest": null, "kinetic_energy_and_motion": "O 82%"}, {"frequency_cm-1": 484, "symmetry": "B2", "area_percent_of_strongest": null, "kinetic_energy_and_motion": "O 89%"}, {"frequency_cm-1": 498, "symmetry": "E", "area_percent_of_strongest": null, "kinetic_energy_and_motion": "O 81%"}, {"frequency_cm-1": 527, "symmetry": "B1", "area_percent_of_strongest": null, "kinetic_energy_and_motion": "O 78%, B 21%"}, {"frequency_cm-1": 558, "symmetry": "E", "area_percent_of_strongest": null, "kinetic_energy_and_motion": "O 72%, B 27%"}, {"frequency_cm-1": 568, "symmetry": "E", "area_percent_of_strongest": null, "kinetic_energy_and_motion": "O 68%, B 31%"}, {"frequency_cm-1": 586, "symmetry": "B2", "area_percent_of_strongest": null, "kinetic_energy_and_motion": "O 64%, B 36%"}, {"frequency_cm-1": 592, "symmetry": "A1", "area_percent_of_strongest": null, "kinetic_energy_and_motion": "O 79%, B 16%"}, {"frequency_cm-1": 596, "symmetry": "B1", "area_percent_of_strongest": null, "kinetic_energy_and_motion": "O 83%, B 16%"}, {"frequency_cm-1": 617, "symmetry": "B1", "area_percent_of_strongest": null, "kinetic_energy_and_motion": "O 88%"}, {"frequency_cm-1": 619, "symmetry": "E", "area_percent_of_strongest": null, "kinetic_energy_and_motion": "O 80%, B 17%"}, {"frequency_cm-1": 673, "symmetry": "E", "area_percent_of_strongest": null, "kinetic_energy_and_motion": "O 78%, B 21%"}, {"frequency_cm-1": 688, "symmetry": "B1", "area_percent_of_strongest": null, "kinetic_energy_and_motion": "O 83%, B 16%"}, {"frequency_cm-1": 692, "symmetry": "B2", "area_percent_of_strongest": null, "kinetic_energy_and_motion": "O 54%, B 45%"}, {"frequency_cm-1": 696, "symmetry": "A1", "area_percent_of_strongest": null, "kinetic_energy_and_motion": "O 86%"}, {"frequency_cm-1": 718, "symmetry": "A1", "area_percent_of_strongest": null, "kinetic_energy_and_motion": "O 87%"}, {"frequency_cm-1": 723, "symmetry": "E", "area_percent_of_strongest": null, "kinetic_energy_and_motion": "O 77%, B 22%"}, {"frequency_cm-1": 739, "symmetry": "B2", "area_percent_of_strongest": null, "kinetic_energy_and_motion": "O 70%, B 30%"}, {"frequency_cm-1": 776, "symmetry": "E", "area_percent_of_strongest": null, "kinetic_energy_and_motion": "O 73%, B 27%"}, {"frequency_cm-1": 778, "symmetry": "A1", "area_percent_of_strongest": null, "kinetic_energy_and_motion": "O 92%"}, {"frequency_cm-1": 788, "symmetry": "E", "area_percent_of_strongest": null, "kinetic_energy_and_motion": "O 88%"}, {"frequency_cm-1": 795, "symmetry": "B1", "area_percent_of_strongest": null, "kinetic_energy_and_motion": "O 84%"}, {"frequency_cm-1": 853, "symmetry": "B1", "area_percent_of_strongest": null, "kinetic_energy_and_motion": "O 79%, B 20%"}, {"frequency_cm-1": 862, "symmetry": "B2", "area_percent_of_strongest": null, "kinetic_energy_and_motion": "O 63%, B 37%; stretches B–O"}, {"frequency_cm-1": 866, "symmetry": "E", "area_percent_of_strongest": null, "kinetic_energy_and_motion": "O 61%, B 39%; stretches B–O"}, {"frequency_cm-1": 882, "symmetry": "E", "area_percent_of_strongest": null, "kinetic_energy_and_motion": "O 52%, B 48%; stretches B–O"}, {"frequency_cm-1": 887, "symmetry": "B2", "area_percent_of_strongest": null, "kinetic_energy_and_motion": "O 58%, B 42%; stretches B–O"}, {"frequency_cm-1": 898, "symmetry": "A1", "area_percent_of_strongest": null, "kinetic_energy_and_motion": "O 63%, B 37%; stretches B–O"}, {"frequency_cm-1": 906, "symmetry": "A1", "area_percent_of_strongest": null, "kinetic_energy_and_motion": "O 70%, B 30%; stretches B–O"}, {"frequency_cm-1": 906, "symmetry": "E", "area_percent_of_strongest": null, "kinetic_energy_and_motion": "O 58%, B 42%; stretches B–O"}, {"frequency_cm-1": 908, "symmetry": "E", "area_percent_of_strongest": null, "kinetic_energy_and_motion": "O 81%, B 19%; stretches B–O"}, {"frequency_cm-1": 910, "symmetry": "B2", "area_percent_of_strongest": null, "kinetic_energy_and_motion": "O 52%, B 48%; stretches B–O"}, {"frequency_cm-1": 928, "symmetry": "E", "area_percent_of_strongest": null, "kinetic_energy_and_motion": "O 55%, B 45%; stretches B–O"}, {"frequency_cm-1": 958, "symmetry": "B2", "area_percent_of_strongest": null, "kinetic_energy_and_motion": "B 62%, O 38%; stretches B–O"}, {"frequency_cm-1": 972, "symmetry": "E", "area_percent_of_strongest": null, "kinetic_energy_and_motion": "B 87%; stretches B–O"}, {"frequency_cm-1": 987, "symmetry": "B2", "area_percent_of_strongest": null, "kinetic_energy_and_motion": "B 79%, O 21%; stretches B–O"}, {"frequency_cm-1": 995, "symmetry": "E", "area_percent_of_strongest": null, "kinetic_energy_and_motion": "B 71%, O 29%; stretches B–O"}, {"frequency_cm-1": 1010, "symmetry": "A1", "area_percent_of_strongest": null, "kinetic_energy_and_motion": "B 87%; stretches B–O"}, {"frequency_cm-1": 1017, "symmetry": "B1", "area_percent_of_strongest": null, "kinetic_energy_and_motion": "B 75%, O 25%; stretches B–O"}, {"frequency_cm-1": 1017, "symmetry": "E", "area_percent_of_strongest": null, "kinetic_energy_and_motion": "B 74%, O 26%; stretches B–O"}, {"frequency_cm-1": 1027, "symmetry": "B1", "area_percent_of_strongest": null, "kinetic_energy_and_motion": "B 62%, O 38%; stretches B–O"}, {"frequency_cm-1": 1060, "symmetry": "B2", "area_percent_of_strongest": null, "kinetic_energy_and_motion": "O 53%, B 47%; stretches B–O"}, {"frequency_cm-1": 1072, "symmetry": "B1", "area_percent_of_strongest": null, "kinetic_energy_and_motion": "B 65%, O 34%; stretches B–O"}, {"frequency_cm-1": 1073, "symmetry": "E", "area_percent_of_strongest": null, "kinetic_energy_and_motion": "B 63%, O 37%; stretches B–O"}, {"frequency_cm-1": 1099, "symmetry": "A1", "area_percent_of_strongest": null, "kinetic_energy_and_motion": "B 74%, O 26%; stretches B–O"}, {"frequency_cm-1": 1117, "symmetry": "E", "area_percent_of_strongest": null, "kinetic_energy_and_motion": "B 63%, O 36%; stretches B–O"}, {"frequency_cm-1": 1122, "symmetry": "A1", "area_percent_of_strongest": null, "kinetic_energy_and_motion": "B 82%, O 18%; stretches B–O"}, {"frequency_cm-1": 1163, "symmetry": "E", "area_percent_of_strongest": null, "kinetic_energy_and_motion": "B 71%, O 29%; stretches B–O"}, {"frequency_cm-1": 1197, "symmetry": "B1", "area_percent_of_strongest": null, "kinetic_energy_and_motion": "B 79%, O 21%; stretches B–O"}], "optical_modes_by_where_symmetry_allows_them": {"Raman": "13A1 + 14B1", "Raman and infrared": "17B2 + 31E", "neither Raman nor infrared": "17A2"}, "mean_electronic_permittivity_in_PBEsol": null}, "ground_state": {"method": "r²SCAN", "program": "dft", "energy_above_hull_meV_per_atom": 0, "magnetic_order": "ferrimagnetic", "kind_of_order_is_decided_in_this_method": false}, "notes_on_the_results": {"notes": ["By the unsettled areas, the line of largest area, at 1099 cm⁻¹ and of symmetry A1, has an efficiency of 3555 × 10⁻⁹ per cm and steradian, and 20% of the area of all the transverse lines. Together, they have 17368 × 10⁻⁹ per cm and steradian.", "The line at 466 cm⁻¹ is 67% as strong as the strongest, so the calculation's error could make them change places.", "In the vibration at 1099 cm⁻¹, with the largest move of an atom taken as 0.1 Å, the first-order changes of length include −0.09 to +0.10 Å for B–O (1.45 to 1.48 Å long, and changing most at 1.47) and −0.02 to +0.04 Å for Cu–O (1.90 to 1.99 Å long, and changing most at 1.90).", "For the three strongest lines by the unsettled areas, the sites with at least 15% of the kinetic energy are: B2 (68%) in the A1 line at 1099 cm⁻¹; O4 (54%) and O3 (33%) in the A1 line at 466 cm⁻¹; O4 (32%), O1 (29%) and O3 (23%) in the A1 line at 778 cm⁻¹. An element's sites are numbered in the structure's order.", "With a least direct gap of only 0.59 eV in PBEsol, the Raman strengths are rough, and in our test a gap of 1.2 eV gave ZnO the wrong strongest line. They grow fast as a gap narrows, so any error in the gap shows in them, and a laser of 2.33 eV that is near the real gap, or above it, gives other strengths, by resonance.", "A separate calculation of its harmonic spectrum, by frozen waves, found no imaginary mode at its own wavevectors.", "The remaining notes are on the crystal's structure and ground state.", "The magnetic order is undecided, since the lowest states are too close to rank with confidence.", "The gap depends on the order: in r²SCAN and on the same k-points, another state, with opposed spins and no net moment, has a gap that is 0.13 eV wider.", "Without a U, the gap in r²SCAN of a compound with moments on an open d shell can be several times too narrow."]}, "run_times": {"this_property": ["r²SCAN finite-difference Γ-point phonons with their ground state (42 atoms, 81 k-points, spin-polarised): 58 min on 16 vCPUs (AMD EPYC).", "PBEsol single point, 2 runs (42 atoms, 24 k-points, spin-polarised): 31 to 34 s each on 4 vCPUs (Intel Xeon).", "PBEsol single point (42 atoms, 160 k-points, spin-polarised): 42 s on 16 vCPUs (Intel Xeon).", "PBEsol DFPT Raman tensors and χ⁽²⁾ with their ground state (42 atoms, 24 k-points, 128-point k-mesh for the field's response in a reduced basis, spin-polarised): 2.8 h on 32 vCPUs (AMD EPYC).", "PBEsol single point (42 atoms, 81 k-points, spin-polarised): 24 s on 16 vCPUs (AMD EPYC).", "PBEsol DFPT permittivity and Born charges with their ground state (42 atoms, 81 k-points, 160-point k-mesh for the field's response in a reduced basis, spin-polarised): 12 min on 32 vCPUs (Intel Xeon).", "PBEsol single point with band energies, 2 runs (42 atoms, 160 k-points, spin-polarised): 27 s (bands at 12 k-points) and 1.8 min (bands at 61 k-points) on 16 vCPUs.", "Together these used 114 vCPU-hours."]}}